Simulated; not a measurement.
{"series": "Cl in place of Ir at the grain boundaries of IrAl (CsCl type)", "what_changes": "the boundary", "about": "These values are gathered from the members' own records, and the series may have further members that aren't given here. A pair of members is compared in the methods that have both. The methods disagree on it if two put it in opposite orders, each by more than any stated margin, and it's otherwise too close to tell if one is within that margin. Signs are counted likewise. A percentage is null where the mean size is within the margin. Agreement between methods doesn't show that they're right.", "quantities": [{"quantity": "segregation energy, in eV: the guest's lowest form at the boundary less its lowest in the bulk, so negative where it's bound", "methods_and_checks": ["r²SCAN relaxations, from a learned potential's search, with the other methods as single points on those structures, scaled to their own lattices. They're at 0 K, with one guest in a small periodic cell. A guest is kept to its named sort of site, in the bulk too, though it may prefer another. In our tests on 6 cases in conducting compounds, twice the area moved the lowest segregation energy by 0.03 eV on average (3% of the mean size, and at most 0.05 eV), and the change in the work of separation by 0.02 eV on average (2% of the mean size, and at most 0.03 eV). Harder searches on other potentials found a form over 0.05 eV lower, in the bulk or at the boundary, in 1 of 20 random cases, and on the faces in 1 of 20. The wider cells were of NiAl, RuAl and TiN, the searches were in those, ZrN and TaN, and neither had a silicide or an antisite. The perfect crystal's energy, from which a segregation energy counts, is corrected to a cell of 432 sites, by r²SCAN's change there, in every method. Too few measurements could be compared to pass or fail our segregation energies in conducting compounds. Against the only one, a loosely measured free energy in NiAl, r²SCAN bound the guest too strongly, by 438% of the measured size."], "members": [{"member": "Σ3 (112)[1-10] symmetric tilt boundary", "r²SCAN": -1.3, "PBEsol": -1.09, "RPBE": -1.09}, {"member": "Σ5 (310)[001] symmetric tilt boundary", "r²SCAN": -2.03, "PBEsol": -1.76, "RPBE": -1.72}, {"member": "Σ3 (111)[1-10] symmetric tilt boundary", "r²SCAN": -2.74, "PBEsol": -2.37, "RPBE": -2.42}], "agreement": {"margin": 0.05, "all methods": {"on_each_member's_sign": {"agree": 3, "disagree": 0}, "on_each_pair's_order": {"agree": 3, "disagree": 0}}, "PBEsol against r²SCAN": {"on_each_member's_sign": {"agree": 3, "disagree": 0}, "on_each_pair's_order": {"agree": 3, "disagree": 0}, "mean_difference": 0.283, "mean_absolute_difference_as_percent_of_the_mean_size": 14.0, "mean_absolute_difference_in_changes_between_members_as_percent_of_their_mean_size": 11.1}, "RPBE against r²SCAN": {"on_each_member's_sign": {"agree": 3, "disagree": 0}, "on_each_pair's_order": {"agree": 3, "disagree": 0}, "mean_difference": 0.28, "mean_absolute_difference_as_percent_of_the_mean_size": 13.8, "mean_absolute_difference_in_changes_between_members_as_percent_of_their_mean_size": 7.6}}}, {"quantity": "change in the ideal work of separation, in eV for each guest, when the boundary is parted into two free faces, with the guest in its lowest form on or just under either face", "methods_and_checks": ["r²SCAN relaxations, from a learned potential's search, with the other methods as single points on those structures, scaled to their own lattices. They're at 0 K, with one guest in a small periodic cell. A guest is kept to its named sort of site, in the bulk too, though it may prefer another. In our tests on 6 cases in conducting compounds, twice the area moved the lowest segregation energy by 0.03 eV on average (3% of the mean size, and at most 0.05 eV), and the change in the work of separation by 0.02 eV on average (2% of the mean size, and at most 0.03 eV). Harder searches on other potentials found a form over 0.05 eV lower, in the bulk or at the boundary, in 1 of 20 random cases, and on the faces in 1 of 20. The wider cells were of NiAl, RuAl and TiN, the searches were in those, ZrN and TaN, and neither had a silicide or an antisite. Too few measurements could be compared to pass or fail our changes to cohesion in conducting compounds. r²SCAN had the right sign for 0 of 2 guests that mechanical tests find to strengthen NiAl's boundaries, or for 2 of 2 with the guest left where the cut finds it. No other compound was checked."], "members": [{"member": "Σ3 (112)[1-10] symmetric tilt boundary", "r²SCAN": -5.45, "PBEsol": -4.95, "RPBE": -5.12}, {"member": "Σ5 (310)[001] symmetric tilt boundary", "r²SCAN": -3.82, "PBEsol": -3.43, "RPBE": -3.79}, {"member": "Σ3 (111)[1-10] symmetric tilt boundary", "note": "So its faces are metastable, and the value of a guest that disturbs them is unsure by up to about 0.3 eV.", "r²SCAN": -4.38, "PBEsol": -4.24, "RPBE": -3.94}], "agreement": {"margin": 0.05, "all methods": {"on_each_member's_sign": {"agree": 3, "disagree": 0}, "on_each_pair's_order": {"agree": 3, "disagree": 0}}, "PBEsol against r²SCAN": {"on_each_member's_sign": {"agree": 3, "disagree": 0}, "on_each_pair's_order": {"agree": 3, "disagree": 0}, "mean_difference": 0.343, "mean_absolute_difference_as_percent_of_the_mean_size": 7.5, "mean_absolute_difference_in_changes_between_members_as_percent_of_their_mean_size": 22.1}, "RPBE against r²SCAN": {"on_each_member's_sign": {"agree": 3, "disagree": 0}, "on_each_pair's_order": {"agree": 3, "disagree": 0}, "mean_difference": 0.267, "mean_absolute_difference_as_percent_of_the_mean_size": 5.9, "mean_absolute_difference_in_changes_between_members_as_percent_of_their_mean_size": 25.2}}}]}